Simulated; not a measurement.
{"material": "amorphous Ge₈Te₆₆Se₂₆", "family": "selector and phase-change alloys", "design": {"base": "Te", "second": "Se", "second_percent": 26, "third": "Ge", "third_percent": 8, "fourth": null, "fourth_percent": 0}, "nominal_atomic_percent": {"Ge": 8.0, "Se": 26.0, "Te": 66.0}, "method": "One cell of this glass, which learned potentials quenched from the melt and DFT then relaxed. One cell's values scatter about the glass's. The melts were cooled under a load, which was chosen to bring six trial glasses near their measured densities. So fast a quench leaves more disorder than a real glass has, and the composition may really crystallise or unmix. VASP then calculated the cells in r²SCAN+rVV10 at one k-point, without spin. A cell counts as relaxed if no force is over 0.15 eV/Å. A learned potential proposes how the ions follow a strain or a field, and directions in which it slides are pinned. That can leave one cell's modulus a fifth too high. The moduli are Voigt's averages, an upper bound. Neighbours are counted within 0.4 Å of the sum of their covalent radii but not across four-membered rings, and their means are over the atoms. The mean bond length averages each kind of bond's median. The formation energy is from the elements' crystals and molecules, whose runs had their own cutoff and k-meshes, with no correction. The electrons' responses are plain r²SCAN's. The spectrum is of independent electrons on a finer mesh, with the empty bands raised by HSE06's shift. Tauc's line is fitted where α is 100,000 to 400,000 per cm. The index is at 1550 nm, from that spectrum alone. The index leaves out the defects' absorption, below the Tauc gap or under 0.25 eV in r²SCAN. A nearly gapless cell's index can be a fifth from the others'.", "check_against_measurements": {"summary": "Against measurements on chalcogenide films and glasses, this method's mean error, and its root-mean-square error in a change, were: density 3% low and 4% (32 cases, and 1 with no value); Young's modulus 14% low and 20% (32 cases); index 7% high and 11% (18 cases); dielectric constant κ 4% high and 24% (8 cases, and 2 with no value); Tauc gap 22% low and 29% (27 cases). Over amorphous materials of all sorts, they were 1% high and 2% for 50 bond lengths, and 1% high and 13% for 53 coordination numbers. Between like materials the Tauc gap did no better than predicting no change. There were too few cases to judge dielectric constant κ. No formation energy or thermal conductivity was compared.", "properties": {"density": {"bar": "met", "least_change_taken_as_resolved": "10%"}, "Young's modulus": {"bar": "missed, with an error in a change of 20%, against a bar of 13% and 44% for predicting no change", "least_change_taken_as_resolved": "22%"}, "refractive index": {"bar": "missed, with an error in a change of 11%, against a bar of 3.5% and 22% for predicting no change", "least_change_taken_as_resolved": "13%"}, "mean bond length": {"bar": "missed, with an error in a change of 2.7% among films, against a bar of 2% and 22% for predicting no change", "least_change_taken_as_resolved": "4%"}, "mean coordination number": {"bar": "missed, with an error in a change of 13% (15% among films), against a bar of 10% and 69% for predicting no change", "least_change_taken_as_resolved": "17%"}}, "failed": {"Tauc gap, between like materials": "an error in a change of 29%, against a bar of 9% and 24% for predicting no change"}}, "atoms_in_the_cell": {"Ge": 8, "Se": 26, "Te": 66}, "density_g_per_cm3": 5.325, "youngs_modulus_gpa": 18.168, "mean_coordination": 2.3, "mean_bond_length_angstrom": 2.671, "formation_energy_ev_per_atom": 0.053, "bulk_modulus_gpa": 15.374, "shear_modulus_gpa": 6.971, "failures": [], "structure_from_the_learned_potential": {"cubic_cell_side_angstrom": 15.009, "positions_angstrom": {"Ge": [[8.827, 14.754, 9.509], [1.11, 7.107, 9.915], [2.788, 4.276, 7.786], [2.986, 0.438, 8.171], [5.404, 14.969, 10.739], [6.316, 9.782, 6.268], [12.605, 0.185, 9.093], [0.06, 13.132, 9.12]], "Se": [[8.058, 12.625, 10.368], [7.308, 1.376, 10.457], [14.966, 14.891, 4.99], [1.969, 13.318, 7.742], [11.702, 11.062, 2.254], [1.869, 2.188, 6.975], [7.734, 5.135, 10.842], [1.886, 4.769, 9.971], [12.439, 2.025, 7.611], [8.305, 12.652, 1.02], [0.078, 11.082, 10.264], [3.288, 1.068, 10.429], [4.316, 3.294, 13.331], [1.295, 7.582, 12.194], [0.909, 9.616, 4.773], [14.877, 12.57, 14.87], [10.876, 0.12, 10.718], [8.926, 0.058, 7.228], [14.606, 0.063, 10.406], [6.656, 8.505, 4.292], [4.16, 10.727, 6.055], [5.67, 3.52, 5.165], [6.501, 8.188, 8.051], [5.473, 13.308, 9.027], [13.155, 13.331, 7.667], [2.558, 8.292, 8.397]], "Te": [[9.696, 12.342, 12.337], [1.857, 14.012, 3.384], [12.98, 7.452, 6.753], [14.831, 3.701, 4.902], [10.068, 9.054, 9.968], [0.228, 2.453, 12.554], [13.647, 9.992, 5.934], [9.012, 7.926, 7.649], [3.474, 10.353, 9.704], [1.678, 6.044, 6.231], [5.219, 12.619, 4.413], [1.167, 4.622, 14.051], [10.309, 3.957, 13.985], [13.172, 3.65, 1.251], [4.07, 2.446, 0.817], [5.372, 4.127, 7.983], [10.104, 11.24, 5.687], [12.692, 3.978, 11.007], [4.029, 7.183, 4.952], [0.632, 10.72, 2.449], [8.428, 6.042, 4.852], [14.236, 3.445, 8.776], [4.288, 1.479, 4.344], [5.004, 6.584, 14.175], [13.944, 5.686, 3.193], [4.23, 9.118, 12.028], [2.963, 6.538, 0.987], [5.179, 5.0, 10.729], [1.309, 3.049, 1.35], [3.634, 9.756, 1.518], [9.616, 1.272, 14.629], [8.446, 2.137, 3.901], [9.723, 8.404, 0.216], [10.188, 0.713, 2.316], [11.09, 6.459, 1.777], [7.705, 5.012, 14.634], [13.257, 1.354, 14.121], [13.1, 12.832, 3.635], [6.194, 0.082, 2.862], [10.126, 3.882, 5.402], [10.961, 13.915, 5.169], [6.983, 8.919, 11.574], [7.71, 11.97, 6.796], [3.002, 14.777, 14.197], [7.816, 10.555, 2.582], [10.45, 6.985, 12.948], [12.652, 11.516, 11.219], [1.718, 12.521, 13.095], [7.736, 10.662, 13.642], [10.949, 5.488, 9.394], [10.443, 7.764, 4.077], [8.817, 3.802, 8.883], [13.513, 1.603, 3.543], [13.405, 7.266, 12.774], [14.708, 8.483, 1.049], [5.252, 14.974, 7.001], [13.561, 7.676, 9.457], [6.73, 2.457, 13.959], [5.52, 14.026, 13.156], [0.331, 0.017, 0.937], [11.369, 11.187, 8.702], [6.256, 8.853, 0.804], [10.838, 12.568, 0.432], [13.461, 9.801, 13.871], [4.316, 12.441, 1.724], [4.435, 5.197, 3.124]]}}, "structure_relaxed_by_dft": {"cubic_cell_side_angstrom": 15.107, "positions_angstrom": {"Ge": [[8.889, 14.963, 9.664], [1.075, 7.13, 9.961], [2.798, 4.286, 7.847], [3.081, 0.418, 8.214], [5.435, 14.834, 10.727], [6.449, 9.821, 6.259], [12.646, 0.224, 9.209], [0.015, 13.285, 9.062]], "Se": [[8.196, 12.782, 10.454], [7.235, 1.305, 10.714], [14.921, 14.895, 5.057], [2.002, 13.433, 7.77], [11.739, 11.136, 2.325], [1.87, 2.17, 7.11], [7.562, 5.567, 11.103], [1.995, 4.824, 10.071], [12.495, 2.158, 7.828], [8.329, 12.62, 0.81], [0.033, 11.136, 10.02], [3.377, 0.968, 10.504], [4.518, 3.716, 13.546], [1.405, 7.599, 12.258], [0.828, 9.83, 5.05], [14.772, 12.599, 0.271], [10.944, 0.223, 10.876], [8.962, 0.283, 7.408], [14.656, 0.019, 10.494], [6.691, 8.586, 4.241], [4.319, 10.872, 6.004], [5.408, 3.694, 5.149], [6.598, 8.083, 7.917], [5.632, 13.353, 8.866], [13.109, 13.484, 7.727], [2.519, 8.381, 8.475]], "Te": [[9.899, 12.443, 12.392], [1.883, 14.056, 3.615], [13.069, 7.518, 6.772], [14.792, 3.484, 4.859], [10.075, 9.067, 9.943], [0.233, 2.384, 12.736], [13.602, 10.108, 6.056], [9.104, 7.798, 7.533], [3.546, 10.248, 9.909], [1.501, 5.989, 6.309], [5.469, 12.732, 4.48], [1.131, 4.425, 14.383], [10.646, 4.569, 13.876], [13.164, 3.551, 1.28], [4.736, 2.263, 0.573], [5.389, 4.201, 7.969], [9.831, 11.363, 4.71], [12.879, 4.014, 11.273], [3.669, 7.252, 5.048], [0.569, 11.012, 2.696], [8.664, 6.185, 4.768], [14.375, 3.425, 8.989], [4.068, 1.604, 4.453], [5.116, 6.099, 14.452], [14.176, 5.504, 3.118], [4.51, 8.83, 11.992], [2.833, 6.79, 0.845], [5.059, 5.348, 10.637], [1.888, 2.82, 1.396], [3.361, 10.249, 1.418], [10.014, 1.541, 15.063], [8.429, 2.222, 4.19], [9.645, 8.283, 0.072], [9.964, 0.508, 2.646], [11.243, 6.483, 1.58], [8.047, 5.112, 14.921], [13.482, 1.094, 14.367], [13.22, 12.977, 3.752], [6.074, 0.329, 2.98], [10.224, 3.968, 5.453], [10.887, 13.92, 5.259], [7.213, 9.323, 11.129], [8.086, 11.772, 6.896], [3.063, 14.355, 14.051], [7.619, 10.514, 2.515], [10.589, 7.191, 12.742], [12.786, 11.517, 11.105], [1.148, 12.44, 13.275], [7.908, 10.714, 13.536], [11.099, 5.534, 9.653], [10.717, 7.861, 3.898], [8.768, 3.999, 9.463], [13.589, 1.536, 3.288], [13.831, 7.297, 12.845], [14.671, 8.656, 1.48], [5.371, 0.013, 6.962], [13.568, 7.651, 9.532], [7.448, 2.412, 14.276], [5.363, 13.302, 12.836], [0.529, 0.02, 1.036], [11.261, 11.321, 8.779], [5.923, 9.298, 0.541], [10.862, 12.673, 0.481], [13.64, 9.708, 14.187], [4.228, 12.86, 1.789], [4.155, 5.452, 3.088]]}}, "run_times": ["melt and quench on a learned NEP in LAMMPS, and an anneal on PET-MAD-S 1.6, 6 runs (100 atoms): 818 to 1,130 s each on 4 vCPUs (AMD EPYC).", "r²SCAN+rVV10 relaxation in VASP, 6 runs (100 atoms): 910 to 2,445 s each on 16 vCPUs (AMD EPYC, Intel Xeon).", "a step, with no result, 4 runs: 102 to 162 s each on 16 vCPUs (AMD EPYC).", "r²SCAN+rVV10 elastic constants in VASP, 5 runs (100 atoms): 1,100 to 1,397 s each on 16 vCPUs (AMD EPYC, Intel Xeon).", "HSE06 levels in VASP, 4 runs (100 atoms): 233 to 310 s each on 16 vCPUs (AMD EPYC, Intel Xeon).", "r²SCAN optical spectrum in VASP, 4 runs (100 atoms): 456 to 945 s each on 16 vCPUs (AMD EPYC, Intel Xeon).", "r²SCAN+rVV10 elastic constants in VASP, with no result: 274 s on 16 vCPUs (Intel Xeon)."]}